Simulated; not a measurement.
{"formula": "Ba2MnCmO6", "space_group": "Fm-3m", "property": "band gap", "method": {"name": "HSE06, without phonons or spin–orbit coupling", "program": "The DFT code, with its own PAW data", "known_error": "We have no test on such magnets, and in our tests on four magnetic dioxides of actinides HSE06 missed the measured gap by 0.3 eV on average."}, "notes": ["HSE06 can hold up moments and open a false gap in a compound that is really a metal, as many with one d electron or a mixed valence are.", "HSE06 with spin–orbit coupling isn't set up here for magnets.", "The remaining notes are on the crystal's structure and ground state.", "Nearly all the compounds of Cm from which the hull is built are copies of like elements' compounds, so a missing competing phase is likelier than usual.", "r²SCAN+U can choose the wrong magnetic order, or give one to a crystal that really has none."], "caution": "The crystal's structure or ground state is in some doubt; see the notes after the results.", "structure": {"cell": {"a": 8.282}, "sites": [["Ba", "8c", 0.25, 0.25, 0.25], ["Mn", "4a", 0, 0, 0], ["Cm", "4b", 0.5, 0.5, 0.5], ["O", "24e", 0.2341, 0, 0]], "relaxed_in": "r²SCAN+U (U = 1.7 eV on Mn)", "starting_structure": "a guess, made by putting other elements into another crystal's structure, with its cell estimated from like compounds, by learned potentials and a fit to DFT's volumes"}, "values": {"band_gap_eV": 0.18, "gap_type": null, "least_direct_gap_eV": null, "band_gap_with_spin_orbit_eV": null, "sizes_of_the_largest_moments_within_atomic_spheres_μB": {"Cm": 5.83, "Mn": 2.9}}, "ground_state": {"method": "r²SCAN+U", "program": "dft", "energy_above_hull_meV_per_atom": 33, "band_gap_eV": 0.0, "band_gap_with_spin_orbit_eV": 0.0, "magnetic_order": "ferromagnetic"}, "notes_on_the_results": {"notes": ["By itself the majority spin has a gap of 0.18 eV, and the minority spin one of 4.41.", "The band edges were sought over the whole zone, but the least direct gap wasn't.", "HSE06's state is the lowest that the DFT code found in a search among other orbitals, spin states and valences, in the ground state's cell and magnetic order.", "It lies 8.4 meV per atom below the state that HSE06 reaches without a search, which has no gap.", "Its electrons have less symmetry than the structure, which wasn't relaxed in that state.", "A distortion would probably widen the gap.", "The search can miss a lower state, and doesn't try orders of the charges or orbitals that need a larger cell.", "The gap is from a k-mesh of 125 points, and is 2% narrower on one of 343.", "The remaining notes are on the crystal's structure and ground state.", "The crystal comes out as a metal with its U, which suits insulators: a U favours moments, and an order of charges or orbitals that would open a gap can be missed."]}, "run_times": {"this_property": ["HSE06 single point (10 atoms, 5×5×5 k-mesh, spin-polarised): 65 s on 16 vCPUs (Intel Xeon).", "HSE06 search for a lower state of the electrons (10 atoms, 5×5×5 k-mesh, spin-polarised): 23 min on 16 vCPUs (Intel Xeon).", "HSE06 single point with a search for the band edges (10 atoms, 5×5×5 k-mesh, spin-polarised): 47 s on 16 vCPUs (Intel Xeon).", "HSE06 single point with a search for the band edges, on a denser k-mesh (10 atoms, 7×7×7 k-mesh, spin-polarised): 2.2 min on 16 vCPUs (Intel Xeon).", "Together these used 7.1 vCPU-hours."]}}